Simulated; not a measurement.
{"formula": "MgFeRhIr", "space_group": "F-43m", "property": "magnetocrystalline anisotropy and orbital moments", "method": {"name": "r²SCAN with spin–orbit coupling, by second variation with a local stand-in for r²SCAN's exchange–correlation kernel in the spins' response", "program": "dft", "known_error": "We haven't tested its orbital moments against measurements."}, "notes": ["Orbital moments are means over a site's atoms, within atomic spheres, in second variation, and positive where parallel to the atom's spin.", "The finest k-mesh has 729 points, with 44 empty bands and a smearing of 0.1 eV.", "The remaining notes are on the crystal's structure and ground state.", "r²SCAN puts the magnetic metals Cr, Fe and Co too low in energy beside many of their compounds, so one that has been made can seem unstable, most of all where that element is among its competing phases.", "r²SCAN can give a metal moments that are too large, or that the real one lacks, and can choose the wrong order."], "values": {"anisotropy_constant_MJ_per_m3": null, "spin_magnetisation_T": 0.89, "orbital_moments_μB": {"spins along a": {"Mg": 0.003, "Fe": 0.073, "Rh": 0.022, "Ir": 0.043}}}, "structure": {"cell": {"a": 6.059}, "sites": [["Mg", "4a", 0, 0, 0], ["Fe", "4b", 0.5, 0.5, 0.5], ["Rh", "4c", 0.25, 0.25, 0.25], ["Ir", "4d", 0.75, 0.75, 0.75]], "relaxed_in": "r²SCAN", "starting_structure": "a calculated one from the Alexandria database"}, "ground_state": {"method": "r²SCAN", "program": "dft", "energy_above_hull_meV_per_atom": 14, "magnetic_order": "ferromagnetic"}, "notes_on_the_results": {"notes": ["Spin–orbit coupling is added to the collinear state by second variation. In r²SCAN the spin moments within atomic spheres are Fe 3.42, Rh 0.55, Ir 0.51 μB.", "The crystal and its order are cubic, so to second order in the coupling no direction is favoured. The fourth-order constant that is left isn't calculated. In a metal it is usually some hundredths of a MJ/m³, but can be much more where an atom has a large orbital moment."]}, "run_times": {"this_property": ["r²SCAN single point with force-theorem magnetic anisotropy (4 atoms, 9×9×9 k-mesh, spin-polarised): 29 s on 4 vCPUs (AMD EPYC)."]}}